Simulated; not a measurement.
{"formula": "Sc2Cu4Zn3", "space_group": "C2/m", "property": "electric field gradients and quadrupole couplings", "method": {"name": "r²SCAN", "program": "dft", "known_error": "In our tests on 74 crystals, 83 quadrupole couplings of various elements lay typically 10% from the measured ones, and within 25% four times in five, though small ones can be far off."}, "notes": ["The gradients are for atoms at rest. Vzz is the tensor's principal value of largest size. A coupling is the size of eQVzz/h, for the isotope's tabulated quadrupole moment Q (Stone, IAEA, INDC(NDS)-0833, 2021). A site's number counts its element's sites in the structure's order."], "caution": "Some of these results are doubtful; see the notes after them.", "values": {"sites": {"Sc": {"Vzz_1e21_V_per_m2": 0.72, "asymmetry": 0.29, "isotope": "45Sc", "quadrupole_coupling_size_MHz": 3.8, "highest_NQR_line_MHz": 0.808}, "Cu1": {"Vzz_1e21_V_per_m2": -0.74, "asymmetry": 0.15, "Vzz_axis": "at 47° to its shortest bond (to Cu)", "isotope": "63Cu", "quadrupole_coupling_size_MHz": 3.92, "highest_NQR_line_MHz": 1.97}, "Cu2": {"Vzz_1e21_V_per_m2": 0.4, "asymmetry": 0.17, "Vzz_axis": "at 25° to its shortest bond (to Zn)", "isotope": "63Cu", "quadrupole_coupling_size_MHz": 2.14, "highest_NQR_line_MHz": 1.07}, "Zn1": {"Vzz_1e21_V_per_m2": 3.0, "asymmetry": 0.29, "isotope": "67Zn", "quadrupole_coupling_size_MHz": 8.84, "highest_NQR_line_MHz": 2.61}, "Zn2": {"Vzz_1e21_V_per_m2": 2.6, "asymmetry": 0.13, "isotope": "67Zn", "quadrupole_coupling_size_MHz": 7.67, "highest_NQR_line_MHz": 2.29}}}, "structure": {"cell": {"a": 7.469, "b": 4.356, "c": 8.034, "beta": 85.97}, "sites": [["Sc", "4i", 0.3497, 0, 0.7743], ["Cu", "4i", -0.0268, 0, 0.3542], ["Cu", "4i", 0.3233, 0, 0.0996], ["Zn", "2a", 0, 0, 0], ["Zn", "4i", 0.3058, 0, 0.4181]], "relaxed_in": "r²SCAN", "starting_structure": "a calculated one from the Alexandria database"}, "ground_state": {"method": "r²SCAN", "program": "dft", "energy_above_hull_meV_per_atom": 52, "magnetic_order": "none"}, "notes_on_the_results": {"notes": ["At Cu2, a coarser mesh of k-points changes the gradient by 5%.", "By Löwdin's projections, Cu1's d orbitals hold 9.76 electrons, and dxy + dx²−y² − (dxz + dyz)/2 − dz² is 0.00, with z along the axis of Vzz; Cu2's d orbitals hold 9.73 electrons, and dxy + dx²−y² − (dxz + dyz)/2 − dz² is +0.01, with z along the axis of Vzz. These counts move charge from anions to cations, so they compare only between sites with like neighbours, and to about 0.03 electron. A positive imbalance makes Vzz more positive, but uneven p orbitals, which aren't counted, often outweigh it.", "At Sc, Zn1 and Zn2, a coarser mesh of k-points may change the gradient by up to a quarter, or by 0.04 × 10²¹ V/m² where it is small."]}, "run_times": {"this_property": ["r²SCAN single point with electric field gradients, 2 runs (9 atoms): 28 s (1,440 k-points) and 60 s (3,136 k-points) on 16 vCPUs (AMD EPYC).", "r²SCAN single point (9 atoms, 720 k-points): 17 s on 16 vCPUs (AMD EPYC).", "Together these used 28 vCPU-minutes."]}}